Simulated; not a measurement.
{"reaction": "Si(NMe2)4 + H2S → Si(NMe2)3(SH) + HNMe2", "what": "Exchange of NMe2 in tetrakis(dimethylamino)silane with H2S, in the gas", "ligands": {"NMe2": "dimethylamido", "SH": "sulfanyl"}, "about": "Each species is calculated as one uncharged molecule in vacuum, in its lowest form found, whatever its form in a real solid, liquid or vapour. Molecules are chosen to fill series, and some have never been made.", "series": ["Exchange of NMe2 in M(NMe2)4 with H2S, in the gas", "Exchange of X in SiX4 with H2S, in the gas", "Exchange of NMe2 in Si(NMe2)4 with a co-reactant, in the gas"], "method": {"program": "The DFT code, in Gaussian basis sets, with all electrons and scalar relativity (X2C).", "structures": "Shapes, conformers and spins were searched with the learned potential OrbMol-v2. The lowest few of each spin were then relaxed in PBE0-D3(BJ), which also gave the harmonic vibrations. That used x2c-TZVPPall on C and H, and the energies' basis on other atoms.", "energies": "Single points on those structures, each with a search for lower electronic states, in x2c-TZVPPall (quadruple zeta from K on) with added diffuse functions, and with no counterpoise correction. Open shells are unrestricted, and so is a singlet where that lowers it. Each species has the spin that is lowest in ωB97M-V, which is the main method. ωB97M(2) is a double hybrid.", "CCSD(T)": "On restricted Hartree–Fock orbitals, in x2c-TZVPPall, plus MP2's change on going to x2c-QZVPPall with added diffuse functions. Hf to Hg instead have cc-pwCVTZ-PP and cc-pwCVQZ-PP, with core potentials. The valence is correlated, with any shells just under it, and the rest is frozen. It isn't extrapolated to a complete basis.", "thermal_terms": "An ideal gas at 1 bar, of rigid rotors with PBE0-D3(BJ)'s unscaled harmonic vibrations. The entropy of modes under about 100 cm⁻¹ is damped by Grimme's formula. Only one conformer counts, so entropies and free energies of floppy molecules are rough. All the methods share these terms, and the spin–orbit shift.", "charges_and_bond_orders": "Intrinsic charges and spin populations come from the DFT code's own form of intrinsic atomic orbitals, and bond orders are Wiberg–Mayer indices in similar orbitals.", "spin_orbit_coupling": "Only degenerate radicals' first-order lowering is counted, from their PBE0 orbitals, or for a free atom from the DFT code's built-in PBE atom."}, "check_against_measurements": "This reaction counts as unchecked, as the check had too few cases like it. On 30 measured exchange enthalpies (nearly all the mean, per ligand, of replacing all of a centre's halides, methyls or hydrides with HF or water), ωB97M-V is off by a mean of 5 kJ/mol (11%), and passes the marks that were set beforehand.", "check_of_the_search": "Of 139 random reactions that were searched again, with 2.5 times the effort and other random starts, 0 of 263 species and 2 of 32 saddles came out over 4 kJ/mol lower. The largest fall in a barrier was 41 kJ/mol (13%). The reaction enthalpies moved by a mean of 0.1 kJ/mol (0.04%). That leaves out 1 whose repeat hadn't ended.", "products_less_reactants": {"enthalpy_at_298_K_kJ_per_mol": {"ωB97M-V": 7.0, "PBE0-D3(BJ)": -3.0, "r²SCAN-D4": 1.0, "ωB97M(2)": 4.8, "CCSD(T)": 6.8}, "agreement": "The 5 values leave its sign open, as at least one is within 4 kJ/mol of zero. They span 10 kJ/mol, or 142% of ωB97M-V's.", "its_parts_kJ_per_mol": {"ωB97M-V electronic energy": -2.4, "spin–orbit shift": 0.0, "PBE0-D3(BJ) zero-point energy": 11.3, "heating to 298 K": -1.9}, "PBE0-D3(BJ)_entropy_at_298_K_J_per_mol_K": 41, "ωB97M-V_Gibbs_energy_at_1_bar_kJ_per_mol": {"298 K": -5, "500 K": -13, "700 K": -22}, "D3(BJ)_dispersion's_part_of_PBE0's_value_kJ_per_mol": 8.7}, "barrier": {"path": "One step, in the reactant's spin, in which one molecule of the co-reactant binds to the centre, and passes a hydrogen to the leaving ligand's donor atom. No other mechanism was searched, and one may be faster. Any complex of the two reactants isn't calculated here. Where a Lewis acid meets a base such as NH3 or H2O, the barrier from their complex can be higher by 100 kJ/mol or more.", "no_result": "The learned potential OrbMol-v2 found a saddle point, but neither PBE0-D3(BJ) nor ωB97M-V gave one from it that joins these reactants and products. That doesn't show that there is none."}, "species": [{"species": "Si(NMe2)4", "name": "tetrakis(dimethylamino)silane", "formula": "C8H24N4Si", "spin": "singlet", "starts_relaxed": {"by the learned potential": 32, "by DFT, until clearly higher": 1}, "in_PBE0-D3(BJ)": {"bonds_to_the_centre": [{"ligand": "NMe2", "count": 4, "distances_Å": {"Si–N": 1.72}, "bond_order": 0.81, "relaxed_force_constant_N_per_m": 415, "ligand's_intrinsic_charge_e": -0.37}], "angles_degrees": {"N–Si–N": [104, 105, 112]}, "centre's_charge_e": {"intrinsic": 1.48, "Bader": 3.15}, "dipole_moment_D": 0.0, "highest_filled_level_eV": -5.83, "orbital_gap_eV": 5.56, "zero_point_energy_kJ_per_mol": 872.4, "entropy_at_298_K_J_per_mol_K": 561, "strongest_harmonic_infrared_bands_[cm⁻¹,km/mol]": [[1024, 586], [1240, 153], [1332, 280], [2972, 843], [3007, 400]], "atoms_Å": "Si 0.000 0.000 0.000; C -1.850 -1.029 1.787; N -0.995 0.062 1.402; C -1.257 1.271 2.139; H -1.769 -1.229 2.863; H -1.569 -1.940 1.259; H -2.910 -0.827 1.572; H -2.298 1.609 2.023; H -0.603 2.073 1.799; H -1.086 1.124 3.214; C -0.376 0.290 -2.747; N -0.830 0.545 -1.405; C -1.888 1.519 -1.343; H -1.187 -0.112 -3.369; H -0.014 1.203 -3.243; H 0.438 -0.435 -2.742; H -2.737 1.213 -1.968; H -2.251 1.626 -0.321; H -1.566 2.510 -1.694; C 2.005 0.993 1.662; N 1.346 1.000 0.383; C 2.079 1.722 -0.624; H 2.123 2.012 2.054; H 3.012 0.552 1.607; H 1.426 0.418 2.385; H 1.511 1.766 -1.553; H 3.053 1.261 -0.844; H 2.273 2.753 -0.303; C -0.372 -2.553 -1.054; N 0.478 -1.608 -0.380; C 1.659 -2.211 0.180; H -0.700 -3.365 -0.388; H 0.150 -3.024 -1.899; H -1.261 -2.056 -1.443; H 2.308 -1.451 0.614; H 1.422 -2.944 0.965; H 2.233 -2.738 -0.593"}}, {"species": "H2S", "name": "hydrogen sulfide", "formula": "H2S", "smiles": "S", "spin": "singlet"}, {"species": "Si(NMe2)3(SH)", "name": "tris(dimethylamino)(sulfanyl)silane", "formula": "C6H19N3SSi", "spin": "singlet", "starts_relaxed": {"by the learned potential": 32, "by DFT, until clearly higher": 2}, "in_PBE0-D3(BJ)": {"bonds_to_the_centre": [{"ligand": "NMe2", "count": 3, "distances_Å": {"Si–N": 1.717}, "bond_order": 0.81, "relaxed_force_constant_N_per_m": 399, "ligand's_intrinsic_charge_e": -0.35}, {"ligand": "SH", "count": 1, "distances_Å": {"Si–S": 2.162}, "bond_order": 0.86, "relaxed_force_constant_N_per_m": 206, "ligand's_intrinsic_charge_e": -0.28}], "angles_degrees": {"N–Si–N": [106, 113], "N–Si–S": [104, 110, 112]}, "centre's_charge_e": {"intrinsic": 1.34, "Bader": 3.06}, "dipole_moment_D": 1.84, "highest_filled_level_eV": -6.22, "orbital_gap_eV": 5.92, "zero_point_energy_kJ_per_mol": 680.5, "entropy_at_298_K_J_per_mol_K": 535, "strongest_harmonic_infrared_bands_[cm⁻¹,km/mol]": [[1024, 377], [1334, 166], [2976, 159], [2984, 406], [3023, 182]], "atoms_Å": "Si 0.000 0.000 0.000; C -2.000 -1.899 0.173; N -1.095 -1.146 -0.658; C -1.557 -1.005 -2.017; H -2.989 -1.425 0.256; H -2.150 -2.904 -0.239; H -1.591 -2.008 1.177; H -1.684 -1.987 -2.489; H -0.833 -0.442 -2.608; H -2.525 -0.485 -2.076; C -0.497 0.002 2.751; N 0.371 -0.303 1.642; C 1.522 -1.087 2.017; H 0.037 0.573 3.520; H -1.348 0.598 2.421; H -0.885 -0.909 3.229; H 2.174 -1.243 1.158; H 1.237 -2.073 2.411; H 2.103 -0.577 2.795; C 2.348 1.042 -1.013; N 1.383 -0.029 -1.005; C 1.843 -1.213 -1.687; H 1.935 1.932 -0.539; H 2.625 1.307 -2.041; H 3.270 0.764 -0.483; H 1.091 -1.999 -1.632; H 2.047 -1.001 -2.744; H 2.774 -1.599 -1.248; S -0.846 1.989 0.032; H -1.463 1.849 -1.152"}}, {"species": "HNMe2", "name": "dimethylamine", "formula": "C2H7N", "smiles": "CNC", "spin": "singlet"}], "run_times": ["search over shapes, conformers and spins, with the learned potential OrbMol-v2, 4 runs (3 to 37 atoms): 16 to 186 s each on 4 vCPUs (AMD EPYC).", "PBE0-D3(BJ) relaxations and vibrations, in the DFT code, 2 runs (30 to 37 atoms): 152 to 548 s each on 16 vCPUs (AMD EPYC, Intel Xeon).", "single points in four functionals, with PBE0's charges and bond orders, in the DFT code, 2 runs (30 to 37 atoms): 106 to 198 s each on 16 vCPUs (AMD EPYC).", "PBE0-D3(BJ) relaxations and vibrations, in the DFT code, 2 runs (3 to 10 atoms): 8 to 17 s each on 4 vCPUs (AMD EPYC).", "single points in four functionals, with PBE0's charges and bond orders, in the DFT code, 2 runs (3 to 10 atoms): 10 to 28 s each on 4 vCPUs (AMD EPYC).", "CCSD(T) in a triple-zeta basis, and MP2 in a quadruple-zeta one, in the DFT code, 2 runs (30 to 37 atoms): 46 to 59 s each on one H200.", "CCSD(T) in a triple-zeta basis, and MP2 in a quadruple-zeta one, in the DFT code (3 atoms): 7 s on 4 vCPUs (AMD EPYC).", "CCSD(T) in a triple-zeta basis, and MP2 in a quadruple-zeta one, in the DFT code (10 atoms): 11 s on 8 vCPUs (AMD EPYC).", "search for the saddle point, with the learned potential OrbMol-v2 (40 atoms): 2,643 s on 4 vCPUs (AMD EPYC).", "PBE0-D3(BJ) saddle search and vibrations, in the DFT code (40 atoms): 1,081 s on 16 vCPUs (AMD EPYC).", "ωB97M-V saddle search, relaxations and vibrations, in the DFT code (40 atoms): 665 s on 32 vCPUs (AMD EPYC)."]}